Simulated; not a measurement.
{"formula": "Ti4Ta2C3P3", "space_group": "C2/c", "property": "plasma frequency and Fermi velocity", "method": {"name": "r²SCAN", "program": "The DFT code and BoltzTraP2 26.3.1", "known_error": "In our tests on 28 metals, its plasma frequencies missed the measured ones by 13% in the median and were mostly too high, most of all in the magnets Fe and FeSn, at 1.7 and 2.6 times the measured."}, "notes": ["BoltzTraP2 interpolated the bands from 3944 irreducible k-points. The sums over the Fermi surface are at 300 K, without spin–orbit coupling. The plasma frequency is Drude's, unscreened. All electrons are taken to have one mean free path λ, which isn't calculated. Correlations that make electrons heavier are left out."], "structure": {"cell": {"a": 9.667, "b": 5.582, "c": 11.882, "beta": 105.76}, "sites": [["Ti", "8f", 0.1172, 0.0803, 0.1014], ["Ti", "8f", 0.2148, 0.0851, 0.3986], ["Ta", "8f", 0.0509, 0.4153, 0.8983], ["C", "4c", 0.25, 0.25, 0], ["C", "8f", 0.0837, 0.2489, 0.5], ["P", "4e", 0, 0.9248, 0.25], ["P", "8f", 0.1708, 0.4127, 0.2503]], "relaxed_in": "r²SCAN", "starting_structure": "a calculated one from the Open Quantum Materials Database"}, "values": {"plasma_frequency_eV": 3.18, "rms_fermi_velocity_1e5_m_per_s": 4.13, "resistivity_times_mean_free_path_1e-16_ohm_m2": 20.6, "lowest_plasma_frequency_eV": 2.55, "highest_plasma_frequency_eV": 3.47, "resistivity_times_mean_free_path_along_best_axis_1e-16_ohm_m2": 17.1, "resistivity_times_mean_free_path_along_worst_axis_1e-16_ohm_m2": 32.8}, "ground_state": {"method": "r²SCAN", "program": "dft", "energy_above_hull_meV_per_atom": 0, "magnetic_order": "none"}, "notes_on_the_results": {"notes": ["The plasma frequency is 3.47 eV along b, 3.43 along a and 2.55 normal to the ab plane, with a root mean square of 3.18. On their own k-mesh, these sums have 0.29 states per eV and atom at the Fermi level.", "The resistivity times λ is 17.1 × 10⁻¹⁶ Ω m² along b, 17.7 along a and 32.8 normal to the ab plane, with a harmonic mean of 20.6."]}, "run_times": {"this_property": ["r²SCAN single point with band energies, 14 runs (24 atoms, 144 k-points): from 16 s (bands at 72 k-points) to 74 s (bands at 789 k-points) on 16 vCPUs (AMD EPYC), summing to 12 min.", "BoltzTraP2, band interpolation and Boltzmann transport, 4 runs (24 atoms, 12 bands): from 3 s (72 irreducible k-points) to 9 s (1,392 irreducible k-points) on 4 vCPUs (AMD EPYC), summing to 19 s.", "BoltzTraP2, band interpolation and Boltzmann transport (24 atoms, 12 bands, 3,944 irreducible k-points): 34 s on 32 vCPUs (AMD EPYC).", "Together these used 3.5 vCPU-hours."]}}